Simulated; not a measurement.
{"formula": "ScOCl", "space_group": "Pmmn", "property": "one free layer's structure and bands, and the energy to peel it off the crystal", "method": {"name": "r²SCAN+rVV10, with HSE06 for the gap that is marked so", "program": "dft", "known_error": "In our tests its exfoliation energies lay within the wide scatter of measurements for three crystals and 35% under the one measurement for a fourth, the gaps of 11 monolayers were on average a fifth narrower than tunnelling spectra give on a substrate (which itself narrows them), and the ionisation energies of three dichalcogenides were within 0.15 eV of the usual values on a substrate, so that with the narrow gaps their affinities came out 0.4 to 0.6 eV too large, while wide-gap BN's ionisation energy was 1.5 eV too small. Those tests were all without HSE06."}, "notes": ["X lies along the layer's a, and Y along its b.", "The layer's values leave out spin–orbit coupling.", "The shortest contact between the crystal's layers is Cl–Cl.", "The layer was relaxed with about 14 Å of vacuum between its images, keeping its symmetry, and wasn't tested for distortions or unstable vibrations. Its cell is converged to about 0.3% by its stress, with any steps made between relaxations in fixed cells.", "The space group and the ground state are the bulk crystal's, as are the sizes of the errors in the later notes, though their warnings about the method hold for the layer too.", "The remaining notes are on the crystal's structure and ground state.", "The gap in r²SCAN+rVV10 is typically 20 to 30% too narrow, by our tests."], "caution": "Some of these results are doubtful; see the notes after them.", "structure": {"free_layer": {"layer_group_in_its_standard_setting": "pmmn", "cell": {"a": 3.46, "b": 3.941, "gamma": 90.0}, "columns": ["element", "x", "y", "height_Å"], "atoms": [["Sc", 0.75, 0.75, -0.942], ["Sc", 0.25, 0.25, 0.942], ["O", 0.75, 0.25, -0.31], ["O", 0.25, 0.75, 0.31], ["Cl", 0.25, 0.75, -2.752], ["Cl", 0.75, 0.25, 2.752]], "relaxed_in": "r²SCAN+rVV10"}, "bulk_crystal": {"origin_choice": 2, "cell": {"a": 3.46, "b": 3.941, "c": 8.097}, "sites": [["Sc", "2a", 0.25, 0.25, 0.1162], ["O", "2b", 0.25, 0.75, 0.0384], ["Cl", "2b", 0.25, 0.75, 0.6606]], "relaxed_in": "r²SCAN+rVV10", "starting_structure": "a calculated one from the Materials Cloud three-dimensional crystals database, as copied in the data set Massive Atomic Diversity"}}, "values": {"exfoliation_energy_meV_per_Å2": 12.8, "exfoliation_energy_meV_per_atom": 29, "layer_band_gap_eV": 4.83, "layer_gap_is_direct": null, "layer_least_direct_gap_eV": 4.85, "layer_least_direct_gap_at": "Γ", "layer_band_gap_hse06_eV": 6.04, "layer_ionisation_energy_eV": 8.71, "layer_electron_affinity_eV": 3.88, "layer_magnetic_order": "none", "layer_thickness_between_outermost_nuclei_Å": 5.5, "layer_strain_when_freed_percent": 0.0, "layer_spacing_in_the_crystal_Å": 8.1, "shortest_contact_between_layers_Å": 3.69}, "ground_state": {"method": "r²SCAN+rVV10", "program": "dft", "energy_above_hull_meV_per_atom": 18, "magnetic_order": "none"}, "notes_on_the_results": {"notes": ["The layer's gap comes out indirect, with its valence top at a point 0.9 of the way from Γ to X and its conduction bottom at Γ, but by under 0.1 eV, too little for the method to settle.", "In HSE06, by the DFT code, at the same positions and without spin–orbit coupling, the layer's gap is 6.04 eV, direct or nearly so. The crystal's gap in HSE06 is 6.00 eV.", "The remaining notes are on the crystal's structure and ground state.", "The crystal lies 18 meV per atom above another structure of this formula, one built by analogy with a form of YOCl, in space group R-3m."]}, "run_times": {"this_property": ["r²SCAN+rVV10 single point, 5 runs (6 atoms): from 6 s to 8 s (both of those: 168 k-points) on 4 vCPUs (AMD EPYC), summing to 36 s.", "r²SCAN+rVV10 relaxation in a fixed cell, 3 runs (6 atoms, 42 k-points, cell with vacuum): from 8 s to 10 s (both of those: 4 steps) on 4 vCPUs (AMD EPYC), summing to 28 s.", "r²SCAN+rVV10 single point with band energies, 3 runs (6 atoms, 42 k-points, cell with vacuum): from 7 s (bands at 8 k-points) to 12 s (bands at 66 k-points) on 4 vCPUs (AMD EPYC), summing to 27 s.", "HSE06 single point with band energies, 2 runs (6 atoms): 10 s (64 k-points, bands at 3 k-points) and 11 s (30 k-points, bands at 4 k-points, cell with vacuum) on 16 vCPUs (AMD EPYC).", "Together these used 12 vCPU-minutes."]}}